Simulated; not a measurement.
{"material": "amorphous B₄₈Al₂₉P₁₄Si₉ oxide", "family": "silicate glasses and oxynitrides", "design": {"base": "B", "second": "Si", "second_percent": 9, "third": "Al", "third_percent": 29, "fourth": "P", "fourth_percent": 14, "nitrogen": 0}, "nominal_atomic_percent": {"Al": 10.8, "B": 17.88, "O": 62.76, "P": 5.21, "Si": 3.35}, "method": "One cell of this glass, which learned potentials quenched from the melt and DFT then relaxed. One cell's values scatter about the glass's. Springs kept the hot anions from pairing. So fast a quench leaves more disorder than a real glass has, and the composition may really crystallise or unmix. VASP then calculated the cells in r²SCAN+rVV10 at one k-point, without spin. A learned potential proposes how the ions follow a strain or a field, and directions in which it slides are pinned. That can leave one cell's modulus a fifth too high. The moduli are Voigt's averages, an upper bound. Neighbours are counted within 1.32 times the cation's usual distance to its three nearest anions, and their means are over the cations. The mean bond length averages each kind of bond's median. The formation energy is from the elements' crystals and molecules, with no correction. The electrons' responses are plain r²SCAN's. The spectrum is of independent electrons on a finer mesh, with the empty bands raised by HSE06's shift. Tauc's line is fitted where α is 30,000 to 200,000 per cm, and no gap is given where it ends well below the cells' lowest transitions. The index is at 633 nm, from ε∞ in a finite field, with that spectrum's dispersion.", "check_against_measurements": {"summary": "Against measurements on dense films and bulk glasses of oxides and oxynitrides, this method's mean error, and its root-mean-square error in a change, were: density 1% low and 5% (45 cases); Young's modulus 18% low and 21% (29 cases); index 1% high and 3% (34 cases); dielectric constant κ 3% low and 37% (76 cases); Tauc gap 13% low and 23% (31 cases, and 1 with no value). Over amorphous materials of all sorts, they were 1% high and 2% for 50 bond lengths, and 1% high and 13% for 53 coordination numbers. No formation energy or thermal conductivity was compared.", "properties": {"density": {"bar": "met", "least_change_taken_as_resolved": "12%"}, "Young's modulus": {"bar": "missed, with an error in a change of 21% (23% among films), against a bar of 11% and 64% for predicting no change", "least_change_taken_as_resolved": "26%"}, "refractive index": {"bar": "missed, with an error in a change of 4.1% among films, against a bar of 3.5% and 19% for predicting no change", "least_change_taken_as_resolved": "7%"}, "dielectric constant κ": {"bar": "missed, with an error in a change of 37% (45% among films), against a bar of 15% and 90% for predicting no change", "least_change_taken_as_resolved": "57%"}, "Tauc gap": {"bar": "missed, with an error in a change of 23%, against a bar of 9% and 39% for predicting no change", "least_change_taken_as_resolved": "26%"}, "mean bond length": {"bar": "missed, with an error in a change of 2.7% among films, against a bar of 2% and 22% for predicting no change", "least_change_taken_as_resolved": "4%"}, "mean coordination number": {"bar": "missed, with an error in a change of 13% (15% among films), against a bar of 10% and 69% for predicting no change", "least_change_taken_as_resolved": "17%"}}}, "atoms_in_the_cell": {"Al": 11, "B": 18, "O": 64, "P": 5, "Si": 4}, "density_g_per_cm3": 2.194, "youngs_modulus_gpa": 62.615, "mean_coordination": 3.684, "mean_bond_length_angstrom": 1.561, "formation_energy_ev_per_atom": -2.719, "bulk_modulus_gpa": 39.339, "shear_modulus_gpa": 25.356, "failures": [], "structure_from_the_learned_potential": {"cubic_cell_side_angstrom": 11.028, "positions_angstrom": {"Al": [[0.318, 10.705, 7.928], [4.128, 0.127, 0.206], [6.325, 5.863, 0.577], [10.942, 1.822, 1.394], [10.871, 8.298, 5.093], [3.898, 0.693, 3.211], [6.678, 2.414, 7.591], [10.339, 2.754, 3.818], [7.63, 0.483, 0.396], [0.248, 4.899, 1.172], [2.791, 1.349, 5.766]], "B": [[3.017, 10.568, 7.163], [10.317, 6.704, 10.087], [5.79, 4.318, 2.678], [2.45, 4.485, 3.092], [0.653, 6.435, 3.001], [7.609, 1.754, 3.053], [6.403, 9.324, 7.249], [2.592, 8.75, 10.923], [0.859, 9.434, 1.415], [7.42, 4.345, 9.372], [1.65, 3.748, 5.05], [11.001, 7.948, 7.998], [10.034, 7.761, 1.385], [9.22, 1.924, 10.549], [5.99, 9.641, 3.191], [9.668, 4.26, 9.886], [3.97, 2.949, 1.486], [5.918, 0.03, 9.17]], "O": [[7.244, 0.989, 2.002], [9.13, 8.469, 4.957], [2.008, 2.877, 9.344], [8.145, 1.945, 6.77], [1.567, 5.446, 2.521], [0.111, 9.157, 8.583], [2.689, 4.481, 4.426], [6.632, 1.724, 4.127], [8.666, 7.892, 1.913], [3.067, 0.702, 9.908], [0.367, 9.943, 4.684], [6.06, 0.945, 8.277], [4.642, 6.05, 0.219], [5.451, 8.5, 6.718], [2.561, 7.462, 10.423], [2.376, 0.553, 4.177], [8.645, 0.116, 5.075], [5.729, 4.075, 4.081], [4.538, 7.215, 8.796], [6.357, 8.923, 2.053], [0.43, 3.911, 4.495], [10.272, 5.311, 10.598], [10.046, 3.009, 10.324], [7.194, 4.779, 10.619], [7.964, 9.777, 0.351], [3.733, 9.45, 0.099], [1.609, 4.584, 0.096], [8.683, 2.507, 3.241], [6.76, 9.559, 4.299], [8.764, 4.438, 8.92], [10.652, 6.832, 8.801], [4.827, 10.302, 3.14], [3.202, 5.06, 9.337], [4.243, 1.985, 4.414], [1.998, 2.837, 5.998], [6.951, 7.485, 0.162], [3.925, 1.336, 1.554], [0.088, 1.168, 3.05], [9.628, 1.055, 0.526], [5.8, 0.158, 10.547], [7.998, 1.639, 10.089], [10.694, 6.456, 1.968], [2.907, 3.507, 2.263], [10.063, 7.644, 10.991], [10.765, 8.879, 1.893], [3.77, 3.243, 0.018], [0.185, 7.748, 6.689], [5.643, 2.821, 6.214], [10.246, 1.938, 5.436], [1.362, 1.639, 0.425], [1.578, 10.265, 2.247], [3.192, 9.428, 7.946], [6.384, 5.421, 2.263], [5.267, 3.341, 1.868], [6.517, 3.813, 8.549], [1.758, 0.057, 6.947], [1.344, 9.231, 0.17], [10.737, 3.451, 1.976], [3.973, 0.242, 6.541], [5.859, 9.661, 8.605], [9.878, 0.244, 7.232], [0.704, 7.181, 4.05], [0.608, 0.831, 9.234], [7.578, 9.646, 6.793]], "P": [[7.523, 8.526, 1.101], [5.603, 2.683, 4.728], [2.672, 3.969, 10.284], [9.236, 1.097, 6.152], [1.739, 1.43, 10.0]], "Si": [[0.972, 10.916, 3.614], [8.086, 9.608, 5.202], [3.772, 6.481, 10.026], [4.553, 8.612, 8.076]]}}, "structure_relaxed_by_dft": {"cubic_cell_side_angstrom": 11.05, "positions_angstrom": {"Al": [[0.336, 10.73, 7.937], [4.142, 0.125, 0.216], [6.332, 5.87, 0.581], [10.957, 1.83, 1.397], [10.859, 8.336, 5.084], [3.893, 0.695, 3.209], [6.678, 2.406, 7.607], [10.347, 2.758, 3.816], [7.653, 0.47, 0.406], [0.252, 4.911, 1.173], [2.811, 1.336, 5.763]], "B": [[3.043, 10.58, 7.168], [10.338, 6.718, 10.102], [5.802, 4.317, 2.683], [2.447, 4.49, 3.099], [0.649, 6.458, 3.008], [7.624, 1.748, 3.053], [6.442, 9.333, 7.269], [2.601, 8.771, 10.944], [0.856, 9.459, 1.406], [7.432, 4.358, 9.384], [1.67, 3.736, 5.052], [11.003, 7.971, 8.005], [10.052, 7.776, 1.378], [9.234, 1.917, 10.569], [5.995, 9.681, 3.203], [9.691, 4.269, 9.905], [3.97, 2.95, 1.493], [5.933, 0.036, 9.201]], "O": [[7.256, 0.97, 2.011], [9.126, 8.519, 4.913], [2.011, 2.881, 9.385], [8.152, 1.917, 6.816], [1.564, 5.459, 2.531], [0.14, 9.177, 8.593], [2.706, 4.488, 4.433], [6.651, 1.731, 4.137], [8.683, 7.899, 1.907], [3.078, 0.711, 9.949], [0.365, 9.969, 4.685], [6.046, 0.952, 8.306], [4.646, 6.047, 0.233], [5.492, 8.503, 6.749], [2.571, 7.473, 10.455], [2.376, 0.557, 4.176], [8.672, 0.136, 5.089], [5.741, 4.061, 4.089], [4.567, 7.233, 8.844], [6.397, 8.931, 2.094], [0.455, 3.888, 4.471], [10.304, 5.322, 10.614], [10.057, 3.014, 10.352], [7.204, 4.802, 10.632], [7.972, 9.785, 0.368], [3.742, 9.473, 0.101], [1.614, 4.588, 0.105], [8.699, 2.505, 3.232], [6.746, 9.655, 4.329], [8.786, 4.452, 8.943], [10.661, 6.849, 8.811], [4.822, 10.327, 3.113], [3.203, 5.069, 9.367], [4.256, 1.973, 4.421], [2.02, 2.825, 6.003], [6.944, 7.499, 0.19], [3.919, 1.343, 1.555], [0.081, 1.177, 3.056], [9.643, 1.054, 0.538], [5.813, 0.155, 10.58], [8.014, 1.619, 10.108], [10.726, 6.479, 1.957], [2.903, 3.515, 2.266], [10.075, 7.658, 11.003], [10.784, 8.897, 1.885], [3.772, 3.254, 0.022], [0.108, 7.782, 6.685], [5.661, 2.81, 6.22], [10.225, 1.986, 5.445], [1.348, 1.635, 0.426], [1.567, 10.299, 2.241], [3.229, 9.443, 7.957], [6.405, 5.416, 2.264], [5.266, 3.343, 1.877], [6.537, 3.814, 8.557], [1.779, 0.051, 6.956], [1.349, 9.254, 0.164], [10.754, 3.46, 1.972], [3.995, 0.234, 6.533], [5.892, 9.68, 8.631], [9.935, 0.262, 7.221], [0.68, 7.202, 4.063], [0.638, 0.825, 9.244], [7.609, 9.678, 6.806]], "P": [[7.53, 8.537, 1.117], [5.613, 2.672, 4.738], [2.676, 3.978, 10.314], [9.253, 1.113, 6.17], [1.747, 1.429, 10.031]], "Si": [[0.968, 10.945, 3.615], [8.089, 9.656, 5.204], [3.782, 6.49, 10.058], [4.588, 8.621, 8.106]]}}, "run_times": ["melt and quench on the learned potential PET-MAD-S 1.6 (with VASP's single points, to correct its pressure), 6 runs (99 to 102 atoms): 4,581 to 6,626 s each on 4 vCPUs (AMD EPYC).", "r²SCAN+rVV10 relaxation in VASP, 6 runs (99 to 102 atoms): 341 to 1,201 s each on 16 vCPUs (AMD EPYC).", "r²SCAN response to a field in VASP, 4 runs (99 to 102 atoms): 1,216 to 1,888 s each on 16 vCPUs (AMD EPYC).", "r²SCAN+rVV10 force constants in VASP, 4 runs (99 to 102 atoms): 540 to 930 s each on 16 vCPUs (AMD EPYC).", "r²SCAN+rVV10 elastic constants in VASP, 6 runs (99 to 102 atoms): 780 to 1,186 s each on 16 vCPUs (AMD EPYC).", "HSE06 levels in VASP, 4 runs (99 to 102 atoms): 108 to 184 s each on 16 vCPUs (AMD EPYC).", "r²SCAN optical spectrum in VASP, 4 runs (99 to 102 atoms): 421 to 562 s each on 16 vCPUs (AMD EPYC, Intel Xeon).", "r²SCAN response to a field in VASP (again, by damped steps, as the Born charges had missed their sum rule) (99 atoms): 1,932 s on 16 vCPUs (AMD EPYC)."]}